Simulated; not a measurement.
{"formula": "TlHg2TcF6", "space_group": "P2_1/m", "property": "magnetic ground state among collinear orders", "method": {"name": "r²SCAN+rVV10", "program": "dft", "known_error": "On insulators without a U in our tests, it told rightly whether a magnet has a net moment or is an antiferromagnet in 124 of 135, missed measured ordered moments by 0.4 μB on average, and gave an order to 9 of 22 that really have none. Its competing phases and elements may have used any of our builds. Put on one zero, their energies agreed within 0.13 meV per atom in nine of ten, but about one magnetic run in fifty ended in another state."}, "notes": ["The moments are spins alone, and a site's is that within a sphere whose radius is about 0.4 of its atom's shortest bond. That holds only a third to three quarters of a 4d or 5d ion's spin.", "A label such as F5 counts that element's sites, in the structure's order.", "The values with spin–orbit coupling rest on a further run, with no atom moved and the spins started along c. All the others leave it out.", "Without a U, the gap in r²SCAN+rVV10 of a compound with moments on an open d shell can be several times too narrow."], "caution": "Some of these results are doubtful; see the notes after them.", "structure": {"cell": {"a": 5.209, "b": 9.161, "c": 8.227, "beta": 91.62}, "sites": [["Tl", "2e", 0.2456, 0.25, 0.2904], ["Hg", "4f", 0.2468, 0.0279, 0.9601], ["Tc", "2e", 0.7116, 0.25, 0.6725], ["F", "2e", 0.0327, 0.25, 0.7975], ["F", "2e", 0.376, 0.25, 0.567], ["F", "2e", 0.5472, 0.25, 0.8836], ["F", "2e", 0.8509, 0.25, 0.4557], ["F", "4f", 0.2894, 0.5387, 0.3239]], "relaxed_in": "r²SCAN+rVV10", "starting_structure": "a calculated one from the Alexandria database"}, "values": {"magnetic_order": "antiferromagnetic", "kind_of_order_is_decided_in_this_method": true, "net_moment_μB_per_formula_unit": 0.0, "site_moments_μB": {"Tc": [1.69, -1.69], "F5": [0.07, -0.07], "F4": [0.07, -0.07], "F2": [0.06, -0.06], "F1": [0.06, -0.06], "F3": [0.04, -0.04]}, "with_spin_orbit": {"sizes_of_spin_moments_μB": {"Tc": 1.69}}, "without_it_on_the_same_k_points": {"sizes_of_spin_moments_μB": {"Tc": 1.7}}, "list_of_orders_from_another_structure_or_filling": [{"order": "the ground state's order (spins opposed in all of the Tc–Tc pairs at 5.35 Å, half at 6.19 Å and half at 7.55 Å)", "energy_meV_per_magnetic_atom": -2.0}, {"order": "spins opposed in none of the Tc–Tc pairs at 5.35 Å, all at 6.19 Å and all at 7.55 Å", "energy_meV_per_magnetic_atom": -0.8}, {"order": "spins opposed in none of the Tc–Tc pairs at 5.35 Å, none at 6.19 Å and all at 7.55 Å", "energy_meV_per_magnetic_atom": -0.7}, {"order": "spins opposed in none of the Tc–Tc pairs at 5.35 Å, half at 6.19 Å and half at 7.55 Å", "energy_meV_per_magnetic_atom": -0.5}, {"order": "parallel spins", "energy_meV_per_magnetic_atom": 0}]}, "ground_state": {"method": "r²SCAN+rVV10", "program": "dft", "energy_above_hull_meV_per_atom": 67}, "notes_on_the_results": {"notes": ["By their coarse meshes of k-points, the list's energies can be several meV off.", "The runs in the list of orders had another structure, spin state or filling of the orbitals than the ground state, so their energies don't measure the coupling of its spins.", "The crystal's relaxation began in space group Pmmn with 20 atoms in the primitive cell, and didn't keep that symmetry.", "Spins are opposed in all of the Tc–Tc pairs at 5.21 Å and in all at 5.79 Å. The spins form alternating (102) layers, 3.2 Å apart.", "This is the lowest state found from 12 collinear starts. The list's distances and energies, per Tc, are from rougher runs with fewer k-points, on the structure to which parallel spins first relaxed. With the two compared states relaxed and with the full k-points, this state lies 5.5 meV per Tc below parallel spins. The list leaves out further states, from −0.2 up.", "Parallel spins gain 158 meV per Tc by a distortion that changes the crystal's symmetry, to which an opposed order led, and the comparison allows for that.", "The ground state's band edges weren't searched for again with spin–orbit coupling, so its gap with that may be too wide."]}}